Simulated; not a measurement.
{"material": "amorphous Ge₄₈In₁₃Se₂₇Te₁₂", "family": "infrared chalcogenide glasses", "design": {"base": "Ge", "second": "Se", "second_percent": 27, "third": "Te", "third_percent": 12, "fourth": "In", "fourth_percent": 13}, "nominal_atomic_percent": {"Ge": 48.0, "In": 13.0, "Se": 27.0, "Te": 12.0}, "method": "One cell of this glass, which learned potentials quenched from the melt and DFT then relaxed. One cell's values scatter about the glass's. The melts were cooled under a load, which was chosen to bring six trial glasses near their measured densities. So fast a quench leaves more disorder than a real glass has, and the composition may really crystallise or unmix. VASP then calculated the cells in r²SCAN+rVV10 at one k-point, without spin. A learned potential proposes how the ions follow a strain or a field, and directions in which it slides are pinned. That can leave one cell's modulus a fifth too high. The moduli are Voigt's averages, an upper bound. Neighbours are counted within 0.4 Å of the sum of their covalent radii but not across four-membered rings, and their means are over the atoms. The mean bond length averages each kind of bond's median. The formation energy is from the elements' crystals and molecules, with no correction. The electrons' responses are plain r²SCAN's. The spectrum is of independent electrons on a finer mesh, with the empty bands raised by HSE06's shift. Tauc's line is fitted where α is 100,000 to 400,000 per cm. The index is at 1550 nm, from that spectrum alone. The index leaves out the defects' absorption, below the Tauc gap or under 0.25 eV in r²SCAN. A nearly gapless cell's index can be a fifth from the others'.", "check_against_measurements": {"summary": "Against measurements on chalcogenide films and glasses, this method's mean error, and its root-mean-square error in a change, were: density 3% low and 4% (32 cases, and 1 with no value); Young's modulus 14% low and 20% (32 cases); index 7% high and 11% (18 cases); dielectric constant κ 4% high and 24% (8 cases, and 2 with no value); Tauc gap 22% low and 29% (27 cases). Over amorphous materials of all sorts, they were 1% high and 2% for 50 bond lengths, and 1% high and 13% for 53 coordination numbers. Between like materials the Tauc gap did no better than predicting no change. There were too few cases to judge dielectric constant κ. No formation energy or thermal conductivity was compared.", "properties": {"density": {"bar": "met", "least_change_taken_as_resolved": "10%"}, "Young's modulus": {"bar": "missed, with an error in a change of 20%, against a bar of 13% and 44% for predicting no change", "least_change_taken_as_resolved": "22%"}, "refractive index": {"bar": "missed, with an error in a change of 11%, against a bar of 3.5% and 22% for predicting no change", "least_change_taken_as_resolved": "13%"}, "mean bond length": {"bar": "missed, with an error in a change of 2.7% among films, against a bar of 2% and 22% for predicting no change", "least_change_taken_as_resolved": "4%"}, "mean coordination number": {"bar": "missed, with an error in a change of 13% (15% among films), against a bar of 10% and 69% for predicting no change", "least_change_taken_as_resolved": "17%"}}, "failed": {"Tauc gap, between like materials": "an error in a change of 29%, against a bar of 9% and 24% for predicting no change"}}, "atoms_in_the_cell": {"Ge": 46, "In": 12, "Se": 26, "Te": 12}, "density_g_per_cm3": 5.423, "youngs_modulus_gpa": 45.763, "mean_coordination": 3.458, "mean_bond_length_angstrom": 2.596, "formation_energy_ev_per_atom": -0.121, "bulk_modulus_gpa": 35.125, "shear_modulus_gpa": 17.836, "failures": [], "structure_from_the_learned_potential": {"cubic_cell_side_angstrom": 13.672, "positions_angstrom": {"Ge": [[10.865, 12.392, 9.822], [8.22, 2.921, 2.421], [1.818, 9.679, 7.679], [4.429, 1.512, 2.006], [2.894, 9.745, 4.037], [2.347, 5.349, 3.951], [1.229, 1.061, 11.042], [3.643, 7.488, 3.319], [0.187, 5.875, 9.374], [11.177, 11.375, 0.455], [9.529, 2.771, 4.581], [8.593, 0.132, 0.305], [4.403, 7.829, 0.943], [6.545, 4.694, 2.585], [0.896, 10.481, 9.853], [4.259, 9.42, 7.564], [4.708, 7.013, 7.07], [6.675, 6.324, 8.375], [2.997, 2.488, 10.06], [1.8, 4.076, 8.51], [3.8, 13.375, 3.509], [10.007, 9.645, 3.693], [1.046, 12.951, 9.318], [11.065, 12.425, 2.759], [13.12, 0.501, 7.72], [3.644, 4.101, 11.816], [8.503, 11.795, 9.662], [8.492, 9.296, 10.012], [4.276, 3.837, 3.064], [4.714, 10.692, 5.484], [7.6, 5.309, 12.478], [0.366, 9.006, 1.674], [6.88, 0.922, 2.003], [3.284, 11.356, 2.225], [11.318, 5.584, 2.531], [1.117, 10.774, 5.453], [8.077, 4.307, 8.047], [9.387, 7.245, 3.158], [5.402, 13.166, 5.384], [5.648, 7.367, 4.816], [7.576, 5.991, 4.32], [6.447, 6.343, 0.737], [6.384, 6.617, 10.778], [1.731, 0.398, 13.412], [2.966, 5.272, 6.527], [9.014, 4.796, 5.867]], "In": [[9.815, 9.698, 6.348], [1.4, 2.607, 4.697], [7.711, 10.453, 2.286], [4.567, 11.077, 9.567], [5.557, 1.67, 9.825], [0.145, 3.953, 13.559], [9.77, 0.689, 6.364], [2.764, 7.828, 12.469], [12.605, 9.368, 11.322], [9.381, 3.416, 0.023], [13.586, 13.145, 2.655], [11.183, 6.113, 9.043]], "Se": [[6.582, 8.929, 11.392], [3.975, 6.249, 10.612], [11.901, 9.006, 0.31], [10.292, 7.945, 10.936], [2.793, 10.414, 11.449], [1.376, 11.781, 0.705], [3.162, 13.046, 8.243], [2.645, 4.768, 0.171], [10.534, 0.816, 1.491], [1.672, 13.373, 4.688], [0.39, 6.917, 11.589], [11.384, 5.112, 0.103], [12.1, 12.24, 11.958], [9.002, 1.406, 12.016], [7.839, 8.434, 7.876], [6.697, 9.509, 4.751], [4.06, 0.722, 13.432], [0.787, 1.791, 1.453], [12.197, 13.465, 5.641], [7.353, 12.927, 3.706], [8.359, 7.844, 1.049], [11.026, 0.981, 8.929], [8.795, 11.401, 13.491], [0.095, 2.86, 7.231], [7.18, 2.123, 7.833], [9.608, 4.217, 9.821]], "Te": [[0.694, 7.388, 7.189], [12.755, 9.71, 3.962], [10.987, 6.469, 6.25], [12.98, 2.774, 11.179], [11.934, 3.334, 3.758], [4.442, 3.063, 5.601], [5.194, 10.396, 0.701], [11.828, 10.535, 8.211], [8.103, 12.098, 7.107], [0.204, 6.32, 2.375], [6.397, 12.768, 10.967], [6.051, 3.197, 12.339]]}}, "structure_relaxed_by_dft": {"cubic_cell_side_angstrom": 13.648, "positions_angstrom": {"Ge": [[11.066, 12.83, 9.993], [8.141, 2.902, 2.327], [1.752, 9.692, 7.603], [4.464, 1.456, 1.82], [2.762, 9.787, 4.171], [2.297, 5.267, 4.004], [1.217, 1.036, 11.008], [3.487, 7.518, 3.32], [0.187, 5.804, 9.494], [11.192, 11.105, 0.707], [9.394, 2.746, 4.493], [8.713, 0.03, 0.222], [4.325, 7.813, 0.955], [6.487, 4.663, 2.576], [0.841, 10.451, 9.796], [4.207, 9.448, 7.596], [4.721, 7.078, 7.005], [6.709, 6.402, 8.285], [2.968, 2.428, 9.97], [1.856, 4.101, 8.493], [3.863, 13.357, 3.388], [10.049, 9.546, 3.715], [0.952, 12.947, 9.249], [11.003, 12.301, 2.919], [13.065, 0.671, 7.655], [3.678, 4.087, 11.686], [8.726, 11.943, 9.582], [8.569, 9.44, 9.948], [4.208, 3.795, 2.951], [4.674, 10.735, 5.525], [7.545, 5.309, 12.43], [0.302, 8.856, 1.581], [6.913, 0.825, 1.799], [3.236, 11.281, 2.291], [11.238, 5.449, 2.493], [0.857, 10.925, 5.52], [8.032, 4.316, 8.041], [9.369, 7.133, 3.162], [5.442, 13.203, 5.281], [5.585, 7.357, 4.701], [7.515, 5.938, 4.334], [6.365, 6.319, 0.741], [6.443, 6.684, 10.706], [1.55, 0.361, 13.438], [2.847, 5.487, 6.567], [9.005, 4.756, 5.867]], "In": [[9.862, 9.868, 6.341], [1.479, 2.644, 4.579], [7.65, 10.394, 2.285], [4.562, 11.017, 9.657], [5.501, 1.555, 9.685], [0.192, 3.949, 0.012], [9.73, 0.688, 6.223], [2.829, 7.834, 12.355], [12.555, 9.44, 11.386], [9.31, 3.399, 13.627], [13.54, 13.132, 2.753], [11.171, 6.059, 9.08]], "Se": [[6.637, 8.992, 11.339], [4.016, 6.249, 10.482], [11.723, 8.716, 0.458], [10.3, 8.014, 10.884], [2.713, 10.446, 11.498], [1.301, 11.66, 0.89], [3.146, 12.995, 8.256], [2.795, 4.69, 0.112], [10.666, 0.639, 1.423], [1.794, 13.536, 4.624], [0.386, 6.958, 11.668], [11.296, 5.096, 0.066], [12.319, 11.908, 12.436], [9.126, 1.359, 11.937], [7.887, 8.541, 7.822], [6.622, 9.51, 4.742], [3.924, 0.662, 13.254], [0.862, 1.869, 1.657], [12.242, 13.627, 5.53], [7.433, 12.893, 3.603], [8.292, 7.807, 1.079], [10.909, 1.329, 8.575], [8.836, 11.276, 13.505], [0.169, 2.972, 7.125], [7.168, 2.126, 7.746], [9.467, 4.29, 9.91]], "Te": [[0.701, 7.341, 7.302], [12.76, 9.285, 3.998], [11.029, 6.363, 6.281], [12.967, 2.803, 11.235], [11.835, 3.241, 3.747], [4.366, 3.106, 5.567], [5.145, 10.386, 0.718], [11.725, 10.735, 8.234], [8.034, 12.119, 7.023], [0.197, 6.098, 2.241], [6.475, 12.738, 10.893], [6.067, 3.146, 12.168]]}}, "run_times": ["melt and quench on a learned NEP in LAMMPS, and an anneal on PET-MAD-S 1.6, 6 runs (96 to 104 atoms): 932 to 1,291 s each on 4 vCPUs (AMD EPYC).", "r²SCAN+rVV10 relaxation in VASP, 6 runs (96 to 104 atoms): 420 to 779 s each on 16 vCPUs (AMD EPYC, Intel Xeon).", "r²SCAN response to a field in VASP, with no result: 85 s on 16 vCPUs (AMD EPYC).", "r²SCAN+rVV10 elastic constants in VASP, 6 runs (96 to 104 atoms): 421 to 919 s each on 16 vCPUs (AMD EPYC, Intel Xeon).", "HSE06 levels in VASP, 4 runs (96 to 104 atoms): 115 to 243 s each on 16 vCPUs (AMD EPYC).", "r²SCAN optical spectrum in VASP, 4 runs (96 to 104 atoms): 368 to 704 s each on 16 vCPUs (AMD EPYC).", "r²SCAN response to a field in VASP, 3 runs (96 to 104 atoms): 2,141 to 2,854 s each on 16 vCPUs (AMD EPYC).", "r²SCAN+rVV10 force constants in VASP, 3 runs (96 to 104 atoms): 541 to 684 s each on 16 vCPUs (AMD EPYC)."]}